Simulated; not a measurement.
{"material": "amorphous SiO₂/largely crystalline HfO₂ with an oxide layer of 50% Gd and 50% Sc, at 3.6×10¹⁴ cations/cm²", "family": "thinner and thicker dipole layers between amorphous silica and largely crystalline hafnia", "design": {"dopant": "Gd", "codopant": "Sc", "share": 50, "cations": 4}, "added_cations_1e14_per_cm2": {"Gd": 1.81, "Sc": 1.81}, "method": "Learned potentials made this structure. NEP89 quenched the two films, and PET-MAD relaxed them, and then, with every mass set to 25 u, melted the middle of the stack at 5000 K, held it at 3200 K for 4.5 ps, cooled it to 1400 K in 9 ps and then to 100 K, and relaxed it. r²SCAN in VASP at 420 eV (PAW, Γ point, dipole correction) then relaxed it for up to 12 steps, towards 0.12 eV/Å. Atoms tagged 0 stayed where the potentials put them, and those tagged 2 moved as one body. A threshold shift is the vacuum step of a blank, which is the same stack with a layer of HfO₂, less this stack's. The learned potential is poor for open 4f shells, so it melted Y in place of Gd, and only the DFT relaxation tells the two apart. There Gd is trivalent, with its 4f electrons held in the core, so their levels are left out of the gap. Our DFT code has no PAW file of Eu, Gd or Yb with 4f in the core, so VASP calculated these cells. The undoped ones are our DFT code's. The blank's layer has as many cations as this one. What HSE06 adds to the blank is taken from a blank with eight. No cell was tested for whether bonds still join the silica to the hafnia.", "check_against_measurements": "At this dose the method failed its check. With La, Al and Y, mean shifts from the blank were 0.165 V off, where predicting no shift gives 0.166, though the three came out in the measured order. From the stack with no layer, which wasn't the check's zero, they were 0.05 V off. The measured values were interpolated or scaled from other doses, and the other elements and quantities are unchecked at this one. Measured with Gd alone, in other stacks: about −0.35 V from a cap of unknown dose, though +0.11 V without the gate's silicon overlayer (Caraveo-Frescas et al., Applied Physics Letters, 2012). Measured with Sc alone, in other stacks: −0.05 V for a whole film of its oxide, with fixed charge taken out (Adachi et al., ECS Transactions 11(4), 157, 2007).", "limits": "There is no silicon channel, gate metal or fixed charge, and the layer was put at the interface by hand. The potentials have no explicit long-range electrostatics. PET-MAD's energies favour large dipoles more than r²SCAN's do, so it probably exaggerates differences between layers. The slab's free faces can set its gap. The melt's height is fixed by an assumed volume for each oxide, which the added thickness mostly repeats.", "note": "This is one small glass. Its step scatters from glass to glass by 0.6 to 1.2 V, depending on the layer, so only the mean of many is a prediction. A state's shares are of its weight inside VASP's PAW spheres, and another division would give other shares.", "zero_of_the_shifts": "The blank only adds HfO₂ to HfO₂, which should shift nothing, yet its vacuum step lies 0.21 ± 0.05 V from that of the stack with no layer, for an unknown cause. So the zero of these shifts is unsure by about that much, and those from the blank were mostly more negative than the measured ones. This layer's mean shift is negative from the blank and positive from the stack with no layer, so the calculation doesn't show which way it moves a threshold.", "threshold_shift_of_all_cells_V": {"mean": -0.132, "standard_error": 0.083, "cells": 128, "mean_from_the_stack_with_no_layer": 0.081}, "r2SCAN": {"vacuum_step_hafnia_less_silica_eV": -2.22, "slab_gap_eV": 3.139, "highest_filled_state_shares": {"O": 0.95, "Si": 0.01, "Hf": 0.0, "Sc": 0.0, "Gd": 0.04}, "lowest_empty_state_shares": {"O": 0.18, "Si": 0.0, "Hf": 0.81, "Sc": 0.0, "Gd": 0.01}, "threshold_shift_V": 1.413, "largest_force_left_eV_per_angstrom": 0.256, "dopants": {"Gd": {"effective_coordination_number": 4.66, "oxygen_bond_angstrom": 2.244, "share_of_its_oxygens_on_Si": 0.5, "share_of_its_oxygens_on_Hf": 0.7}, "Sc": {"effective_coordination_number": 5.1, "oxygen_bond_angstrom": 2.113, "share_of_its_oxygens_on_Si": 0.33, "share_of_its_oxygens_on_Hf": 0.78}}, "Si_O_Si_bridges": 40, "oxygens_on_one_Si": 16, "O_O_bonds": 0}, "HSE06_on_that_structure": {"slab_gap_eV": 4.356}, "structure_from_the_learned_potentials": {"cell_angstrom": [10.5, 10.5, 28.0], "elements": "O Si Si O O Si Si O O Si O O Si O O O O O Si O O O O O O O O O Si O O Si O O O Si Si O O O Si O O O Si O O Si O O Si Si Si O Si O O O O Si O O Si Si Si O Si Si O O O O Hf Hf O Hf Hf O O O Hf Hf O O O O O O O O O O Hf O O O Hf Hf Hf O O O O O O Hf O Hf O O O O O O O O O Hf Hf Hf O O O Hf O O O Hf O O Hf Hf Hf O O Hf O O Hf O O Hf O Hf Sc O Gd O Gd O O Sc O O", "tags": "1000101111101001001100001010101011101111000010000101110001101010001001101211121122121222121222211212211122211212112222212111111212112122221111221111111111", "positions_angstrom": [[10.366, 10.453, 10.254], [2.773, 7.508, 6.262], [5.548, 6.995, 7.066], [3.584, 1.217, 8.007], [3.14, 1.374, 10.986], [3.217, 6.475, 8.772], [9.98, 6.565, 10.261], [2.5, 0.611, 13.866], [4.169, 9.773, 9.842], [3.842, 8.553, 10.914], [7.711, 2.63, 9.373], [2.497, 7.604, 7.861], [1.98, 9.647, 13.308], [8.548, 8.969, 6.104], [0.393, 4.509, 6.84], [0.518, 9.795, 12.716], [6.854, 7.806, 7.578], [10.115, 5.268, 9.204], [3.954, 0.951, 9.64], [9.366, 5.288, 14.122], [9.142, 8.653, 8.674], [6.147, 5.694, 6.304], [2.276, 0.732, 5.874], [8.913, 0.657, 7.641], [0.002, 6.098, 11.729], [10.33, 0.14, 5.497], [9.305, 1.187, 12.36], [8.212, 4.478, 7.548], [9.204, 2.662, 12.913], [4.796, 1.503, 5.724], [1.473, 5.281, 13.71], [2.027, 4.667, 6.794], [3.233, 7.163, 10.272], [5.276, 8.131, 11.659], [5.27, 1.878, 9.906], [0.05, 9.358, 9.095], [6.157, 3.167, 9.514], [2.984, 9.084, 12.164], [7.635, 9.764, 16.582], [1.944, 8.583, 14.525], [6.69, 4.342, 7.005], [7.545, 0.778, 5.381], [4.416, 7.71, 6.11], [2.776, 3.269, 6.384], [7.92, 8.36, 15.775], [5.593, 3.934, 8.147], [2.401, 5.958, 5.826], [9.656, 5.201, 7.656], [9.346, 6.672, 7.045], [10.482, 3.55, 12.468], [8.824, 0.057, 6.109], [0.064, 5.101, 12.982], [9.771, 10.242, 11.806], [0.471, 7.885, 9.859], [1.202, 10.078, 6.202], [2.55, 5.073, 8.282], [4.798, 6.534, 8.426], [8.401, 6.804, 10.294], [6.042, 4.239, 10.713], [6.364, 1.635, 6.138], [7.884, 3.41, 12.362], [6.475, 1.238, 7.72], [8.643, 4.208, 15.133], [3.366, 1.736, 6.491], [7.773, 1.135, 8.703], [0.888, 9.844, 7.792], [6.486, 4.195, 12.275], [8.456, 7.984, 7.37], [6.737, 3.186, 5.893], [5.364, 3.368, 13.119], [7.484, 0.022, 9.775], [1.851, 8.677, 5.608], [4.356, 1.483, 18.614], [4.564, 2.189, 22.194], [4.027, 6.364, 14.255], [5.493, 2.998, 15.293], [1.38, 6.619, 18.495], [2.813, 1.04, 22.618], [6.688, 8.5, 14.636], [9.024, 4.505, 16.69], [2.811, 10.106, 21.09], [6.316, 10.105, 21.088], [9.751, 10.061, 18.982], [4.564, 3.442, 20.612], [4.49, 4.678, 16.295], [6.316, 8.732, 22.558], [9.814, 8.731, 22.57], [8.075, 8.694, 20.607], [4.73, 8.943, 16.581], [2.811, 6.293, 22.619], [5.899, 0.048, 18.808], [4.564, 0.717, 20.803], [9.811, 4.851, 21.094], [8.063, 5.97, 20.799], [6.315, 1.04, 22.617], [1.037, 10.485, 16.393], [8.476, 5.903, 17.991], [4.563, 7.439, 22.19], [2.7, 5.072, 15.18], [1.055, 8.693, 20.607], [8.066, 3.444, 20.61], [9.457, 8.375, 15.298], [2.283, 1.949, 18.4], [6.694, 1.66, 16.371], [1.063, 0.72, 20.801], [2.81, 4.852, 21.097], [4.562, 5.967, 20.804], [0.88, 3.42, 18.208], [5.263, 3.082, 18.133], [6.315, 3.481, 22.565], [3.015, 10.271, 19.054], [8.066, 0.72, 20.798], [7.585, 7.058, 16.67], [10.147, 1.882, 18.091], [1.062, 3.442, 20.614], [2.809, 8.732, 22.558], [6.313, 6.292, 22.617], [8.066, 2.187, 22.192], [6.313, 4.853, 21.094], [5.781, 10.445, 15.764], [4.564, 8.692, 20.607], [1.662, 6.352, 16.484], [10.069, 7.241, 17.858], [4.072, 8.702, 18.344], [9.138, 2.737, 14.567], [5.287, 1.027, 14.172], [10.182, 4.976, 18.961], [8.065, 7.439, 22.19], [7.022, 4.22, 15.091], [9.809, 3.479, 22.568], [0.778, 8.364, 16.056], [1.012, 0.205, 18.359], [1.06, 7.44, 22.191], [2.541, 4.744, 18.896], [9.81, 6.288, 22.619], [9.814, 10.101, 21.092], [9.813, 1.036, 22.619], [1.061, 5.968, 20.803], [4.656, 4.985, 18.22], [6.564, 5.739, 12.776], [1.842, 8.555, 17.899], [5.548, 7.196, 13.488], [2.813, 3.482, 22.57], [1.062, 2.186, 22.196], [3.871, 1.833, 12.841], [8.608, 9.178, 11.948], [8.084, 0.809, 18.108], [4.102, 1.099, 16.606], [7.276, 8.562, 10.468], [3.667, 6.83, 18.436], [3.38, 3.032, 14.578], [2.322, 1.658, 15.697], [6.527, 5.417, 18.818], [1.55, 3.528, 16.33]]}, "structure_after_r2SCAN": {"cell_angstrom": [10.5, 10.5, 28.0], "elements": "O Si Si O O Si Si O O Si O O Si O O O O O Si O O O O O O O O O Si O O Si O O O Si Si O O O Si O O O Si O O Si O O Si Si Si O Si O O O O Si O O Si Si Si O Si Si O O O O Hf Hf O Hf Hf O O O Hf Hf O O O O O O O O O O Hf O O O Hf Hf Hf O O O O O O Hf O Hf O O O O O O O O O Hf Hf Hf O O O Hf O O O Hf O O Hf Hf Hf O O Hf O O Hf O O Hf O Hf Sc O Gd O Gd O O Sc O O", "tags": "1000101111101001001100001010101011101111000010000101110001101010001001101211121122121222121222211212211122211212112222212111111212112122221111221111111111", "positions_angstrom": [[10.366, 10.463, 10.236], [2.773, 7.508, 6.262], [5.548, 6.995, 7.066], [3.584, 1.217, 8.007], [3.057, 1.359, 10.88], [3.217, 6.475, 8.772], [9.965, 6.584, 10.214], [2.586, 0.603, 13.71], [4.201, 9.763, 9.768], [3.771, 8.574, 10.833], [7.696, 2.629, 9.377], [2.497, 7.604, 7.861], [1.915, 9.718, 13.14], [8.548, 8.969, 6.104], [0.393, 4.509, 6.84], [0.41, 10.026, 12.758], [6.854, 7.806, 7.578], [10.115, 5.268, 9.204], [3.95, 0.939, 9.599], [9.429, 5.245, 14.012], [9.142, 8.653, 8.674], [6.147, 5.694, 6.304], [2.276, 0.732, 5.874], [8.913, 0.657, 7.641], [-0.032, 6.136, 11.682], [10.33, 0.14, 5.497], [9.071, 1.202, 12.168], [8.212, 4.478, 7.548], [9.132, 2.665, 12.74], [4.796, 1.503, 5.724], [1.537, 5.144, 13.456], [2.027, 4.667, 6.794], [3.225, 7.137, 10.265], [5.155, 8.208, 11.682], [5.251, 1.883, 9.946], [0.05, 9.358, 9.095], [6.142, 3.165, 9.503], [2.742, 9.163, 11.884], [7.745, 9.729, 16.319], [1.949, 8.563, 14.272], [6.69, 4.342, 7.005], [7.545, 0.778, 5.381], [4.416, 7.71, 6.11], [2.776, 3.269, 6.384], [7.99, 8.312, 15.542], [5.593, 3.934, 8.147], [2.401, 5.958, 5.826], [9.656, 5.201, 7.656], [9.346, 6.672, 7.045], [10.429, 3.509, 12.265], [8.824, 0.057, 6.109], [0.073, 5.04, 12.828], [9.682, 10.271, 11.743], [0.479, 7.891, 9.835], [1.202, 10.078, 6.202], [2.55, 5.073, 8.282], [4.798, 6.534, 8.426], [8.381, 6.804, 10.208], [5.987, 4.292, 10.644], [6.364, 1.635, 6.138], [7.857, 3.514, 12.253], [6.475, 1.238, 7.72], [8.64, 4.175, 14.973], [3.366, 1.736, 6.491], [7.773, 1.135, 8.703], [0.888, 9.844, 7.792], [6.456, 4.275, 12.189], [8.456, 7.984, 7.37], [6.737, 3.186, 5.893], [5.36, 3.437, 13.043], [7.487, 0.026, 9.776], [1.851, 8.677, 5.608], [4.474, 1.413, 18.261], [4.658, 2.118, 21.827], [3.977, 6.368, 14.111], [5.513, 2.984, 15.166], [1.424, 6.576, 18.192], [2.907, 0.97, 22.251], [6.759, 8.482, 14.422], [9.014, 4.446, 16.534], [2.905, 10.036, 20.724], [6.411, 10.034, 20.722], [9.853, 9.995, 18.657], [4.658, 3.371, 20.245], [4.504, 4.684, 16.05], [6.41, 8.662, 22.192], [9.908, 8.661, 22.203], [8.169, 8.623, 20.24], [4.788, 8.939, 16.24], [2.906, 6.223, 22.252], [6.02, 0.031, 18.504], [4.658, 0.647, 20.436], [9.906, 4.781, 20.728], [8.158, 5.899, 20.432], [6.409, 0.97, 22.25], [1.071, 10.42, 16.121], [8.526, 5.885, 17.777], [4.658, 7.369, 21.824], [2.711, 4.999, 14.95], [1.15, 8.623, 20.24], [8.16, 3.373, 20.243], [9.509, 8.266, 15.026], [2.394, 1.894, 17.966], [6.799, 1.61, 16.063], [1.157, 0.65, 20.435], [2.904, 4.782, 20.73], [4.656, 5.896, 20.437], [0.965, 3.376, 17.922], [5.344, 3.023, 17.712], [6.409, 3.411, 22.198], [3.114, 10.24, 18.704], [8.16, 0.65, 20.432], [7.629, 7.027, 16.465], [10.27, 1.834, 17.851], [1.157, 3.372, 20.248], [2.904, 8.662, 22.192], [6.408, 6.221, 22.251], [8.16, 2.117, 21.826], [6.408, 4.783, 20.727], [5.907, 10.42, 15.42], [4.659, 8.622, 20.24], [1.661, 6.307, 16.203], [10.132, 7.218, 17.616], [4.092, 8.626, 17.96], [9.114, 2.705, 14.396], [5.376, 0.976, 13.866], [10.275, 4.939, 18.653], [8.159, 7.369, 21.823], [7.024, 4.228, 14.953], [9.904, 3.409, 22.202], [0.807, 8.306, 15.79], [1.094, 0.163, 18.059], [1.154, 7.37, 21.824], [2.632, 4.675, 18.588], [9.905, 6.217, 22.252], [9.908, 10.031, 20.726], [9.908, 0.966, 22.253], [1.155, 5.898, 20.436], [4.71, 4.924, 17.953], [6.546, 5.825, 12.665], [1.936, 8.496, 17.597], [5.496, 7.215, 13.41], [2.908, 3.412, 22.203], [1.157, 2.116, 21.83], [3.951, 1.847, 12.662], [8.607, 9.118, 11.882], [8.172, 0.831, 17.79], [4.251, 1.055, 16.286], [7.191, 8.537, 10.425], [3.742, 6.757, 18.082], [3.43, 2.987, 14.423], [2.378, 1.624, 15.506], [6.58, 5.324, 18.554], [1.53, 3.515, 16.049]]}, "run_times": ["melt and quench of 2 cells with the learned potential PET-MAD, 64 runs (154 atoms): 2,725 to 5,747 s each on 4 vCPUs (AMD EPYC, Intel Xeon).", "r²SCAN relaxation in VASP, 128 runs (154 atoms): 889 to 4,118 s each on 16 vCPUs (AMD EPYC, Intel Xeon).", "HSE06 single point in VASP, 4 runs (154 atoms): 1,072 to 1,148 s each on 16 vCPUs (AMD EPYC, Intel Xeon)."]}